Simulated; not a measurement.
{"formula": "PbY2Br2", "space_group": "R-3m", "property": "electric field gradients and quadrupole couplings", "method": {"name": "r²SCAN+rVV10", "program": "dft", "known_error": "In our tests on 74 crystals, 83 quadrupole couplings of various elements lay typically 10% from the measured ones, and within 25% four times in five, though small ones can be far off."}, "notes": ["The gradients are for atoms at rest. Vzz is the tensor's principal value of largest size. A coupling is the size of eQVzz/h, for the isotope's tabulated quadrupole moment Q (Stone, IAEA, INDC(NDS)-0833, 2021).", "Spin–orbit coupling is left out, which can move the gradients at and beside Pb. In our tests it moved some heavy elements' by next to nothing, and Bi's in Bi₂Se₃ by over half.", "We haven't compared a gradient at Pb with measurement, so the known error doesn't cover it.", "The remaining notes are on the crystal's structure and ground state.", "Without spin–orbit coupling, the gap in r²SCAN+rVV10 of a compound of Pb, Bi or Po can be far wider than the real one, as it is in PbTe and Bi₂Te₃.", "With spin–orbit coupling a gap in r²SCAN+rVV10 is usually too narrow, so it needn't be nearer the real one than the gap without."], "structure": {"cell": {"a": 4.289, "c": 29.513}, "sites": [["Pb", "3a", 0, 0, 0], ["Y", "6c", 0, 0, 0.3925], ["Br", "6c", 0, 0, 0.2179]], "relaxed_in": "r²SCAN+rVV10", "starting_structure": "a calculated one from the Alexandria database"}, "values": {"sites": {"Pb": {"Vzz_1e21_V_per_m2": -1.54, "asymmetry": 0.0}, "Y": {"Vzz_1e21_V_per_m2": 1.75, "asymmetry": 0.0}, "Br": {"Vzz_1e21_V_per_m2": -4.82, "asymmetry": 0.0, "Vzz_axis": "along c", "isotope": "79Br", "quadrupole_coupling_size_MHz": 35.9, "highest_NQR_line_MHz": 18.0}}}, "ground_state": {"method": "r²SCAN+rVV10", "program": "dft", "energy_above_hull_meV_per_atom": 22, "magnetic_order": "none"}, "notes_on_the_results": {"notes": ["By Löwdin's projections, Br's p orbital along the axis of Vzz holds 1.82 electrons, and the two across it 1.79 each on average. These counts move charge from anions to cations, so they compare only between sites with like neighbours, and to about 0.03 electron. In our tests an imbalance of under 0.2 electron followed the gradient poorly.", "The remaining notes are on the crystal's structure and ground state.", "Spin–orbit coupling takes the ground state's density of states at the Fermi level from 0.00 to 0.10 per eV per atom."]}, "run_times": {"this_property": ["r²SCAN+rVV10 single point with electric field gradients (5 atoms, 338 k-points): 12 s on 4 vCPUs (Intel Xeon).", "r²SCAN+rVV10 single point (5 atoms, 338 k-points): 14 s on 4 vCPUs (Intel Xeon).", "Together these used 1.7 vCPU-minutes."]}}